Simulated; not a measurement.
{"formula": "V6IrPt", "space_group": "Pm-3", "property": "electric field gradients and quadrupole couplings", "method": {"name": "r²SCAN", "program": "dft", "known_error": "In our tests on 74 crystals, 83 quadrupole couplings of various elements lay typically 10% from the measured ones, and within 25% four times in five, though small ones can be far off."}, "notes": ["The gradients are for atoms at rest. Vzz is the tensor's principal value of largest size. A coupling is the size of eQVzz/h, for the isotope's tabulated quadrupole moment Q (Stone, IAEA, INDC(NDS)-0833, 2021).", "Spin–orbit coupling is left out, which can move the gradients at and beside Ir and Pt. In our tests it moved some heavy elements' by next to nothing, and Bi's in Bi₂Se₃ by over half."], "values": {"sites": {"V": {"Vzz_1e21_V_per_m2": -1.09, "asymmetry": 0.27, "Vzz_axis": "along ⟨100⟩", "isotope": "51V", "quadrupole_coupling_size_MHz": 1.36, "highest_NQR_line_MHz": 0.29}, "Ir": {"Vzz_1e21_V_per_m2": 0.0}, "Pt": {"Vzz_1e21_V_per_m2": 0.0}}}, "structure": {"cell": {"a": 4.769}, "sites": [["V", "6f", 0.2482, 0, 0.5], ["Ir", "1a", 0, 0, 0], ["Pt", "1b", 0.5, 0.5, 0.5]], "relaxed_in": "r²SCAN", "starting_structure": "a calculated one from the Open Quantum Materials Database"}, "ground_state": {"method": "r²SCAN", "program": "dft", "energy_above_hull_meV_per_atom": 4, "magnetic_order": "none"}, "notes_on_the_results": {"notes": ["By Löwdin's projections, V's d orbitals hold 3.99 electrons, and dxy + dx²−y² − (dxz + dyz)/2 − dz² is +0.17, with z along the axis of Vzz. These counts move charge from anions to cations, so they compare only between sites with like neighbours, and to about 0.03 electron. A positive imbalance makes Vzz more positive, but uneven p orbitals, which aren't counted, often outweigh it."]}, "run_times": {"this_property": ["r²SCAN single point with electric field gradients (8 atoms, 3,456 k-points): 8 s on 16 vCPUs (AMD EPYC).", "r²SCAN single point with electric field gradients (8 atoms, 2,000 k-points): 21 s on 4 vCPUs (AMD EPYC).", "r²SCAN single point (8 atoms, 864 k-points): 13 s on 4 vCPUs (AMD EPYC).", "Together these used 4.4 vCPU-minutes."]}}